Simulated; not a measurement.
{"formula": "La2MgCoZn", "space_group": "P4/mmm", "property": "optical response and colour of a metal", "method": {"name": "r²SCAN", "program": "dft", "known_error": "In our tests on 21 metals, its reflectance near 633 nm missed the measured one by 4 percentage points in the median, but by 19 to 28 in copper, TiN and AuAl₂, and in an earlier test by 38 in VN."}, "notes": ["The spectrum is that of independent particles, without local fields or spin–orbit coupling. The free electrons' damping isn't calculated, but taken as 0.1 eV. The transitions between bands are smeared by 0.1 eV, and their lifetimes, which would smooth peaks and dips, are left out.", "A reflectance is a flat surface's at normal incidence, and the colour is that of its mirror reflection in daylight. They and ε are means over polarisations. The film is free-standing and has that mean ε, and the sunlight is AM1.5G. The sphere is far smaller than the wavelength, and a value for a range is a mean over photon energy.", "r²SCAN misplaces the f levels of La, so the transitions from or to them are unreliable.", "The lowest plasmon is taken as the first energy at which ε₁ rises through zero with an ε₂ under 2, or under 5 if that zero is sharp. The strongest peak of energy loss can lie far higher. Over 8 eV ε₁ often grazes zero, so the plasmon can be many eV wide, and another zero could have counted. Its energy hasn't been tested against measurement.", "The remaining notes are on the crystal's structure and ground state.", "r²SCAN puts the magnetic metals Cr, Fe and Co too low in energy beside many of their compounds, so one that has been made can seem unstable, most of all where that element is among its competing phases."], "structure": {"cell": {"a": 5.212, "c": 4.828}, "sites": [["La", "2e", 0, 0.5, 0.5], ["Mg", "1a", 0, 0, 0], ["Co", "1d", 0.5, 0.5, 0.5], ["Zn", "1c", 0.5, 0.5, 0]], "relaxed_in": "r²SCAN", "starting_structure": "a calculated one from the Alexandria database"}, "values": {"unscreened_plasma_energy_of_free_electrons_eV": 3.51, "least_unscreened_plasma_energy_over_polarisations_eV": 3.28, "polarisation_of_plasmon_and_onset": "none, as they are those of the mean ε", "lowest_plasmon_eV": 11.35, "interband_onset_eV": null, "reflectance_percent": {"450 nm": 50, "550 nm": 53, "633 nm": 58, "650 nm": 60}, "permittivity_at_633_nm": {"ε1": -6.3, "ε2": 14}, "interband_ε2": {"0.5 eV": 89, "0.75 eV": 58, "1 eV": 36, "1.25 eV": 26, "1.5 eV": 28, "2 eV": 14, "3 eV": 11, "5 eV": 5.4}, "plasmonic_quality_−ε1/ε2_at_633_nm": 0.46, "colour_CIELAB": {"L*": 79, "a*": 3, "b*": 3, "C*": 4}, "sunlight_absorbed_by_an_opaque_piece_percent": 38, "daylight_through_a_10_nm_film_percent": 32, "width_of_hyperbolic_range_eV": 0.0, "absorption_of_a_small_sphere_in_water_um2_per_um3": {"400 to 700 nm": 22, "700 to 1350 nm": 5.3}, "mean_interband_ε2_from_800_to_2500_nm": 44}, "ground_state": {"method": "r²SCAN", "program": "dft", "energy_above_hull_meV_per_atom": 146, "magnetic_order": "none"}, "notes_on_the_results": {"notes": ["The free electrons' plasma energy is 3.51 eV (3.6 across c and 3.3 along c). With the transitions between bands, the lowest plasmon lies at 11.35 eV, where the mean ε₁ rises through zero and ε₂, with the free electrons' part, is 0.36.", "The mean ε₂ of the transitions between bands is already over 1 at 0.3 eV, the lowest energy that is looked at, so no onset is given. A clear window, in which it stays under 1 just above the plasmon, is looked for only where the plasmon lies under 5 eV.", "At 633 nm, depending on the polarisation, it reflects 61% across c and 54% along c, a contrast of 7 points.", "The absorption of a small sphere of it in water has no strong, clear peak between 0.5 and 5 eV, but rises to 80 μm² per μm³ by 5 eV. The sphere's plasmon needs ε₁ near −3.5 and a small ε₂.", "From 4.61 eV to 5.63 eV, ε₁ is negative for one polarisation and positive for another, and that is the widest of several such stretches. But to count as hyperbolic it has to be larger in size than ε₂ in both, and no such range is 0.05 eV wide. Within that stretch it comes nearest at 4.84 eV, where ε is −3.5 + 6.4i across c and 1.1 + 3.7i along c."]}, "run_times": {"this_property": ["r²SCAN single point with independent-particle optics (5 atoms, 432 k-points, 100 bands, k·p interpolation between the k-points): 99 s on 4 vCPUs (Intel Xeon)."]}}